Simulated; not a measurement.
{"formula": "Sr3Ce3NpN8", "space_group": "R-3m", "property": "Mössbauer parameters", "of": {"nucleus": "237Np"}, "method": {"name": "r²SCAN", "program": "dft", "known_error": "In our tests its isomer shifts missed 6 measured ones by 6 mm/s on average, of a range of 92."}, "notes": ["The parameters are for atoms at rest. They are calculated with harder PAW data than usual. Velocities are for the γ ray of 59.54 keV. The coupling is eQVzz, for the ground level's tabulated quadrupole moment Q of +3886 mb (Stone, IAEA, INDC(NDS)-0833, 2021).", "The isomer shift is against NpAl₂, from the density at the nucleus by a straight line that is fitted to the measured shifts of 6 sites. So few sites, of which only one is in a metal, make the known error itself unsure. The one of Np(VI) was missed by 16 mm/s when it was left out of the fit. We haven't compared this nucleus's calculated couplings with measured ones.", "Spin–orbit coupling is left out, which can move the gradients at and beside Ce and Np. In our tests it moved some heavy elements' by next to nothing, and Bi's in Bi₂Se₃ by over half.", "The gradients are those of the magnetic state, whose order, uneven filling of the orbitals or slight distortion can give a site a gradient or an asymmetry that the structure's symmetry forbids.", "The remaining notes are on the crystal's structure and ground state.", "A partly filled 5f shell has several states in r²SCAN, and a calculation can end in one that is up to 0.1 eV per atom above the lowest, with another gap and another ranking of the magnetic orders.", "The ground state's moments on neptunium are the spins alone, without the orbital moments that spin–orbit coupling brings. The real moments on neptunium, and their order, may be quite different, or they may vanish.", "r²SCAN puts the filled 5f levels of neptunium too high and the empty ones too low, so the real gap may be much wider than r²SCAN's.", "With spin–orbit coupling a gap in r²SCAN is usually too narrow, so it needn't be nearer the real one than the gap without.", "r²SCAN can choose the wrong magnetic order, or give one to a crystal that really has none."], "structure": {"cell": {"a": 7.157, "c": 17.935}, "sites": [["Sr", "9d", 0.5, 0, 0.5], ["Ce", "9e", 0.5, 0, 0], ["Np", "3a", 0, 0, 0], ["N", "6c", 0, 0, 0.2642], ["N", "18h", 0.151, 0.849, 0.0615]], "relaxed_in": "r²SCAN", "starting_structure": "a calculated one from the Alexandria database"}, "values": {"sites": {"Np": {"isomer_shift_mm_per_s": -51, "quadrupole_coupling_mm_per_s": null}}}, "ground_state": {"method": "r²SCAN", "program": "dft", "energy_above_hull_meV_per_atom": 7, "magnetic_order": "antiferromagnetic"}, "notes_on_the_results": {"notes": ["At Np the calculation gives a quadrupole coupling eQVzz of +95.27 mm/s, from Vzz = +48.7 along c and η = 0.00, with Vzz in 10²¹ V/m².", "No quadrupole coupling is given as a value, since the f shell may be partly filled, and this calculation can't be relied on for which of its orbitals are filled.", "No hyperfine field is given, since at Np it usually comes mostly from the 5f electrons' orbital moment, which needs spin–orbit coupling.", "The remaining notes are on the crystal's structure and ground state.", "The spins lie 7.2 Å or more apart and hardly couple, so they would be paramagnetic at all but the lowest temperatures."]}, "run_times": {"this_property": ["r²SCAN single point with electric field gradients (30 atoms, 108 k-points, spin-polarised, 800 eV cutoff): 10 min on 16 vCPUs (Intel Xeon)."]}}